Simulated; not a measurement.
{"formula": "CaAu10Ga2", "space_group": "Fmmm", "property": "Mössbauer parameters", "of": {"nucleus": "197Au"}, "method": {"name": "r²SCAN", "program": "dft", "known_error": "Those of linear gold(I) were 11 to 38% too small, and those of square-planar gold(III) up to 1.9 mm/s off, most of all where the measured one is near zero."}, "notes": ["Spin–orbit coupling is left out, which can move the gradients at and beside Au. In our tests it moved some heavy elements' by next to nothing, and Bi's in Bi₂Se₃ by over half.", "Where the asymmetry is near 1, the signs and Vzz's axis say little."], "structure": {"cell": {"a": 5.589, "b": 12.38, "c": 14.193}, "sites": [["Ca", "4a", 0, 0, 0], ["Au", "8e", 0.25, 0.25, 0], ["Au", "16m", 0, 0.1137, 0.3771], ["Au", "16m", 0, 0.1572, 0.1645], ["Ga", "8d", 0.25, 0, 0.25]], "relaxed_in": "r²SCAN", "starting_structure": "a calculated one from the Alexandria database"}, "values": {"sites": {"Au1": {"isomer_shift_mm_per_s": null, "quadrupole_splitting_mm_per_s": 2.04, "Vzz_1e21_V_per_m2": 18.1, "asymmetry": 0.64, "Vzz_axis": "at 68° to its shortest bond (to Au)"}, "Au2": {"isomer_shift_mm_per_s": null, "quadrupole_splitting_mm_per_s": 1.61, "Vzz_1e21_V_per_m2": 13.2, "asymmetry": 0.99}, "Au3": {"isomer_shift_mm_per_s": null, "quadrupole_splitting_mm_per_s": 1.95, "Vzz_1e21_V_per_m2": 18.1, "asymmetry": 0.32, "Vzz_axis": "at 81° to its shortest bond (to Ga)"}}}, "ground_state": {"method": "r²SCAN", "program": "dft", "energy_above_hull_meV_per_atom": 42, "magnetic_order": "none"}, "notes_on_the_results": {"notes": ["The parameters are for atoms at rest. Velocities are for the γ ray of 77.3 keV. The splitting has the sign of eQVzz, for the ground level's tabulated quadrupole moment Q of +547 mb (Stone, IAEA, INDC(NDS)-0833, 2021). A site's number counts its element's sites in the structure's order.", "At Au1 the isomer shift comes out as +0.34 mm/s.", "At Au2 the isomer shift comes out as +1.14 mm/s.", "At Au2 the asymmetry is so near 1 that the quadrupole splitting and Vzz have no sign.", "At Au3 the isomer shift comes out as +1.74 mm/s.", "By Löwdin's projections in the DFT code, Au1's d orbitals hold 9.74 electrons, and dxy + dx²−y² − (dxz + dyz)/2 − dz² is −0.02, with z along the axis of Vzz; Au2's d orbitals hold 9.72 electrons, and dxy + dx²−y² − (dxz + dyz)/2 − dz² is −0.06, with z along the axis of Vzz; Au3's d orbitals hold 9.73 electrons, and dxy + dx²−y² − (dxz + dyz)/2 − dz² is −0.04, with z along the axis of Vzz. These counts move charge from anions to cations, so they compare only between sites with like neighbours, and to about 0.03 electron. A positive imbalance makes Vzz more positive, but uneven p orbitals, which aren't counted, often outweigh it.", "The isomer shift is against a source in Pt, from the density at the nucleus by a straight line that is fitted to the measured shifts of 12 sites. It misses those by nearly a fifth of their range, so the shift isn't given as a value."]}, "run_times": {"this_property": ["r²SCAN single point with electric field gradients (13 atoms, 864 k-points): 79 s on 4 vCPUs (Intel Xeon).", "r²SCAN single point with electric field gradients on a coarser k-mesh as a check (13 atoms, 384 k-points): 46 s on 4 vCPUs (Intel Xeon).", "r²SCAN single point (13 atoms, 384 k-points): 28 s on 16 vCPUs (Intel Xeon).", "Together these used 16 vCPU-minutes."]}}